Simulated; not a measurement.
{"formula": "TlAgGa2Cl8", "space_group": "R-3", "property": "spin–orbit splittings at the band edges", "method": {"name": "r²SCAN with spin–orbit coupling", "program": "dft", "known_error": "In our tests on 11 semiconductors with no atom heavier than tellurium, r²SCAN's split-off energies were typically 5% under the measured ones (in Carrier and Wei, arXiv:cond-mat/0403409), while its gaps are usually too narrow, and its spin splittings have had only one test against measurement (Sakano et al., arXiv:1205.3005)."}, "notes": ["The bands, and so the gap, were made self-consistent with spin–orbit coupling, with no atom moved.", "The crystal has an inversion, which with time reversal keeps every level twofold, so no band's spins are split.", "Coordinates of k are in the reciprocal axes of the conventional cell.", "The remaining notes are on the crystal's structure and ground state.", "r²SCAN+rVV10 puts Cu's and Ag's filled d levels too high, so such a compound's gap is typically 1 to 2 eV too narrow, and can close.", "With spin–orbit coupling a gap in r²SCAN+rVV10 is usually too narrow, so it needn't be nearer the real one than the gap without."], "values": {"r²SCAN_gap_without_the_coupling_eV": 3.84, "r²SCAN_gap_with_the_coupling_eV": 3.69, "valence_top_at": "zone-boundary point k = (0, 0.5, 1)", "conduction_bottom_at": "zone-boundary point k = (0, 0, 1.5)", "valence_spin_splitting_meV": 0, "valence_spin_splitting_coefficient_α_eV_Å": 0, "conduction_spin_splitting_meV": 0, "conduction_spin_splitting_coefficient_α_eV_Å": 0}, "structure": {"cell": {"a": 6.299, "c": 26.691}, "sites": [["Tl", "3a", 0, 0, 0], ["Ag", "3b", 0, 0, 0.5], ["Ga", "6c", 0, 0, 0.2517], ["Cl", "6c", 0, 0, 0.3333], ["Cl", "18f", -0.0081, 0.3494, 0.4404]], "relaxed_in": "r²SCAN+rVV10", "starting_structure": "a calculated one from the Alexandria database"}, "ground_state": {"method": "r²SCAN+rVV10", "program": "dft", "energy_above_hull_meV_per_atom": 0, "magnetic_order": "none"}, "notes_on_the_results": {"notes": ["Without the coupling, neither edge is a threefold level that lies clear of the other bands, so no split-off energy is given."]}, "run_times": {"this_property": ["r²SCAN single point, 2 runs (12 atoms): 9 s (32 k-points) and 20 s (196 k-points) on 4 vCPUs (Intel Xeon).", "r²SCAN single point with band energies, 2 runs (12 atoms, 32 k-points): 13 s (bands at 26 k-points) and 22 s (bands at 51 k-points) on 4 vCPUs (Intel Xeon).", "r²SCAN+SOC single point with band energies (12 atoms, 32 k-points, with a search for the band edges over many further k-points): 13 s on 16 vCPUs (Intel Xeon).", "Together these used 7.7 vCPU-minutes."]}}